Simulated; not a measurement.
{"formula": "Nb2FeRuAs2", "space_group": "Pm", "property": "magnetic ground state among collinear orders", "method": {"name": "r²SCAN", "program": "dft", "known_error": "On insulators without a U in our tests, it told rightly whether a magnet has a net moment or is an antiferromagnet in 124 of 135, missed measured ordered moments by 0.4 μB on average, and gave an order to 9 of 22 that really have none. Its competing phases and elements may have used any of our builds. Put on one zero, their energies agreed within 0.13 meV per atom in nine of ten, but about one magnetic run in fifty ended in another state."}, "notes": ["r²SCAN puts the magnetic metals Cr, Fe and Co too low in energy beside many of their compounds, so one that has been made can seem unstable, most of all where that element is among its competing phases."], "structure": {"cell": {"a": 7.12, "b": 4.093, "c": 13.622, "beta": 99.74}, "sites": [["Nb", "1a", 0, 0, 0], ["Nb", "1a", 0.2402, 0, 0.7491], ["Nb", "1a", 0.4874, 0, 0.4865], ["Nb", "1a", 0.7519, 0, 0.2481], ["Nb", "1b", 0.2339, 0.5, 0.2462], ["Nb", "1b", 0.4791, 0.5, 0.9932], ["Nb", "1b", 0.7384, 0.5, 0.7443], ["Nb", "1b", 0.9883, 0.5, 0.4867], ["Fe", "1a", 0.0553, 0, 0.1851], ["Fe", "1a", 0.2996, 0, 0.9333], ["Fe", "1a", 0.8038, 0, 0.4285], ["Fe", "1b", 0.3004, 0.5, 0.4273], ["Ru", "1a", 0.5498, 0, 0.6788], ["Ru", "1b", 0.0513, 0.5, 0.6804], ["Ru", "1b", 0.5538, 0.5, 0.1831], ["Ru", "1b", 0.803, 0.5, 0.9343], ["As", "1a", 0.1171, 0, 0.3686], ["As", "1a", 0.3577, 0, 0.1188], ["As", "1a", 0.6053, 0, 0.8716], ["As", "1a", 0.8616, 0, 0.6097], ["As", "1b", 0.121, 0.5, 0.8725], ["As", "1b", 0.3598, 0.5, 0.6093], ["As", "1b", 0.6165, 0.5, 0.3722], ["As", "1b", 0.8753, 0.5, 0.1241]], "relaxed_in": "r²SCAN", "starting_structure": "a calculated one from the Open Quantum Materials Database"}, "values": {"magnetic_order": "none", "kind_of_order_is_decided_in_this_method": true, "net_moment_μB_per_formula_unit": 0.0}, "ground_state": {"method": "r²SCAN", "program": "dft", "energy_above_hull_meV_per_atom": 59}, "notes_on_the_results": {"notes": ["No moments survive from a start with parallel spins.", "At its size, the gap in r²SCAN is typically 20 to 40% too narrow, by our tests, and can be under half the real one."]}}